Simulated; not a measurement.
{"formula": "Ge3(PO4)F3", "space_group": "R3", "property": "surface energy and band edges", "of": {"face": "(1 1 -2 0)", "terminations": ["GeF, with O at 0.84 Å beneath it as cut", "F, with Ge at 0.66 Å beneath it as cut"]}, "method": {"name": "r²SCAN on a slab, with HSE06 for the band edges that are marked so", "program": "dft", "known_error": "In our tests on ten faces, ionisation energies were on average 0.4 eV off in HSE06 and 0.8 in r²SCAN, and up to 1.1 and 1.7 too low (MgO), and seven faces' affinities 0.3 and 0.4 eV off on average, and up to 0.9 and 1.2; the surface energy is untested."}, "notes": ["The band edges are the crystal's own, and leave out the face's states in the gap, which either side may hold.", "The cut breaks 6.5 Ge–F (2.14 Å) bonds per nm², for the two new faces together.", "The slab's two sides differ, so its energy and stress are their means, and any pair of numbers is in the order of the terminations.", "The slab is bare and stoichiometric. A learned potential (PET-OMat) chose its cut and starting positions, from which r²SCAN relaxed it, with its middle held. A reconstruction may have been missed.", "The remaining notes are on the crystal's structure and ground state.", "The gap in r²SCAN is typically 20 to 30% too narrow, by our tests."], "caution": "Some of these results are doubtful; see the notes after them.", "structure": {"cell": {"a": 11.607, "c": 4.557}, "sites": [["Ge", "9b", 0.1005, 0.5391, 0], ["P", "3a", 0, 0, 0.8659], ["O", "3a", 0, 0, 0.529], ["O", "9b", 0.0938, 0.9507, 0.9725], ["F", "9b", 0.1299, 0.3965, 0.0701]], "relaxed_in": "r²SCAN", "starting_structure": "a calculated one from the Open Quantum Materials Database", "slab": {"atoms": 33, "thickness_A": 17.4, "surface_cell": {"a": 4.56, "b": 6.87, "gamma": 77.2}}}, "values": {"mean_surface_energy_J_per_m2": 0.087, "ionisation_energy_eV": [7.5, 7.58], "electron_affinity_eV": [2.67, 2.75], "ionisation_energy_hse06_eV": [7.95, 8.02], "electron_affinity_hse06_eV": [2.36, 2.44], "filled_surface_states_above_valence_top_eV": 0.44, "mean_tensile_surface_stress_averaged_over_directions_N_per_m": -0.2, "outer_atoms_move_out_from_slab_middle_A": [{"F": -0.14, "Ge": -0.12}, {"F": -0.31}]}, "ground_state": {"method": "r²SCAN", "program": "dft", "energy_above_hull_meV_per_atom": 24, "magnetic_order": "none"}, "notes_on_the_results": {"notes": ["The face is weakly bound and r²SCAN lacks long-range dispersion forces, so its surface energy may be too low.", "The remaining notes are on the crystal's structure and ground state.", "The crystal's relaxation moved far from the starting structure."]}, "run_times": {"this_property": ["The learned potential PET-OMat, first guess at the structure, which DFT may not use (11 atoms): 12 s on 4 vCPUs (AMD EPYC).", "The learned potential PET-OMat, screening and relaxations of candidate slabs, 4 runs (at most 128 atoms): from 2.8 min (1 face) to 7.6 min (13 faces) on 16 vCPUs, summing to 17 min.", "r²SCAN single point, 12 runs: from 17 s (33 atoms, 15 k-points, cell with vacuum) to 4.8 min (66 atoms, 48 k-points, cell with vacuum) on 16 vCPUs, summing to 15 min.", "r²SCAN single point, 6 runs: from 18 s (11 atoms, 81 k-points) to 39 s (22 atoms, 15 k-points, cell with vacuum) on 4 vCPUs (Intel Xeon), summing to 2.4 min.", "r²SCAN relaxation in a fixed cell, 6 runs (cell with vacuum): from 33 s (22 atoms, 12 k-points, 8 steps) to 3.7 min (66 atoms, 8 k-points, 16 steps) on 16 vCPUs (Intel Xeon), summing to 12 min.", "r²SCAN single point with band energies, 3 runs (cell with vacuum): from 89 s (33 atoms, 15 k-points, bands at 29 k-points) to 4.0 min (66 atoms, 10 k-points, bands at 22 k-points) on 16 vCPUs (Intel Xeon), summing to 8.7 min.", "r²SCAN single point with band energies, 2 runs (11 atoms, bands at 1 k-point): 14 s (32 k-points) and 15 s (54 k-points) on 4 vCPUs (Intel Xeon).", "HSE06 single point with band energies (11 atoms, 32 k-points, bands at 2 k-points): 15 s on 16 vCPUs (AMD EPYC).", "HSE06 single point, 2 runs (6 k-points, cell with vacuum): 50 s (22 atoms) and 85 s (44 atoms) on 16 vCPUs (Intel Xeon).", "Together these used 15 vCPU-hours.", "These runs were for 4 cuts of its faces together."]}}